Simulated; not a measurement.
{"formula": "Sr3CaAl8", "space_group": "P3m1", "property": "plasma frequency and Fermi velocity", "method": {"name": "r²SCAN", "program": "The DFT code and BoltzTraP2 26.3.1", "known_error": "In our tests on 28 metals, its plasma frequencies missed the measured ones by 13% in the median and were mostly too high, most of all in the magnets Fe and FeSn, at 1.7 and 2.6 times the measured."}, "notes": ["BoltzTraP2 interpolated the bands from 1648 irreducible k-points. The sums over the Fermi surface are at 300 K, without spin–orbit coupling. The plasma frequency is Drude's, unscreened. All electrons are taken to have one mean free path λ, which isn't calculated. Correlations that make electrons heavier are left out."], "caution": "The crystal's structure or ground state is in some doubt; see the notes after the results.", "values": {"plasma_frequency_eV": 4.36, "rms_fermi_velocity_1e5_m_per_s": 5.95, "resistivity_times_mean_free_path_1e-16_ohm_m2": 16.4, "lowest_plasma_frequency_eV": 3.78, "highest_plasma_frequency_eV": 4.62, "resistivity_times_mean_free_path_along_best_axis_1e-16_ohm_m2": 15.1, "resistivity_times_mean_free_path_along_worst_axis_1e-16_ohm_m2": 20.0}, "structure": {"cell": {"a": 5.803, "c": 9.507}, "sites": [["Sr", "1a", 0, 0, 0], ["Sr", "1a", 0, 0, 0.3673], ["Sr", "1b", "1/3", "2/3", 0.5025], ["Ca", "1b", "1/3", "2/3", 0.8667], ["Al", "1c", "2/3", "1/3", 0.4391], ["Al", "1c", "2/3", "1/3", 0.9346], ["Al", "3d", 0.4981, 0.5019, 0.1809], ["Al", "3d", 0.8341, 0.1659, 0.6881]], "relaxed_in": "r²SCAN", "starting_structure": "a calculated one from the Alexandria database"}, "ground_state": {"method": "r²SCAN", "program": "dft", "energy_above_hull_meV_per_atom": 38, "magnetic_order": "none"}, "notes_on_the_results": {"notes": ["The plasma frequency is 4.62 eV in the ab plane and 3.78 along c, with a root mean square of 4.36. On their own k-mesh, these sums have 0.47 states per eV and atom at the Fermi level.", "The resistivity times λ is 15.1 × 10⁻¹⁶ Ω m² in the ab plane and 20.0 along c, with a harmonic mean of 16.4.", "The remaining notes are on the crystal's structure and ground state.", "Another structure of this formula, one from the Materials Project in space group R3m, lies 19 meV per atom below the crystal."]}, "run_times": {"this_property": ["r²SCAN single point with band energies, 9 runs (12 atoms, 196 k-points): from 9 s (bands at 40 k-points) to 44 s (bands at 1,648 k-points) on 16 vCPUs (AMD EPYC), summing to 2.7 min.", "BoltzTraP2, band interpolation and Boltzmann transport, 5 runs (12 atoms, 7 bands): from 5 s (40 irreducible k-points) to 22 s (1,648 irreducible k-points) on 4 vCPUs (AMD EPYC), summing to 50 s.", "Together these used 46 vCPU-minutes."]}}